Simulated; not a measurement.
{"formula": "Rb3Co2F9", "space_group": "C2", "property": "magnetic ground state among collinear orders", "method": {"name": "r²SCAN+U (U = 2.3 eV on Co)", "program": "dft", "known_error": "On oxides and halides with a U in our tests, it told rightly whether a magnet has a net moment or is an antiferromagnet in 158 of 184, missed measured ordered moments by 0.3 μB on average, and gave an order to 10 of 11 that really have none. Its competing phases and elements may have used any of our builds. Put on one zero, their energies agreed within 0.13 meV per atom in nine of ten, but about one magnetic run in fifty ended in another state."}, "notes": ["The moments are spins alone, and a site's is that within a sphere whose radius is about 0.4 of its atom's shortest bond.", "A label such as F4 counts that element's sites, in the structure's order.", "In our tests on five chlorides and bromides, the gap in r²SCAN with a U was up to 1.5 eV too narrow. We have tested no fluoride, whose gap may be several eV too narrow.", "With a U, an order of the d orbitals can distort a crystal far more than it really does."], "caution": "Some of these results are doubtful; see the notes after them.", "values": {"magnetic_order": "antiferromagnetic", "kind_of_order_is_decided_in_this_method": true, "net_moment_μB_per_formula_unit": 0.0, "site_moments_μB": {"Co": [3.04, -3.04], "F4": [0.16, -0.16], "F2": [0.18, -0.18], "F3": [0.14, -0.14]}, "list_of_orders": [{"order": "the ground state's order (spins opposed in all of the Co–Co pairs at 4.11 Å and all at 6.12 Å)", "energy_meV_per_magnetic_atom": -48}, {"order": "spins opposed in all of the Co–Co pairs at 4.11 Å and none at 6.12 Å", "energy_meV_per_magnetic_atom": -48}, {"order": "spins opposed in 2/3 of the Co–Co pairs at 4.11 Å and 2/3 at 6.12 Å", "energy_meV_per_magnetic_atom": -33}, {"order": "spins opposed in 2/3 of the Co–Co pairs at 4.11 Å and 1/3 at 6.12 Å", "energy_meV_per_magnetic_atom": -33}, {"order": "parallel spins", "energy_meV_per_magnetic_atom": 0}]}, "structure": {"cell": {"a": 10.148, "b": 5.84, "c": 7.43, "beta": 90.15}, "sites": [["Rb", "2a", 0, 0, 0], ["Rb", "4c", 0.1663, 0.5111, 0.6377], ["Co", "4c", 0.1668, 0.5047, 0.1556], ["F", "2a", 0, 0.502, 0], ["F", "4c", 0.0884, 0.2797, 0.2881], ["F", "4c", 0.0913, 0.7366, 0.2951], ["F", "4c", 0.18, 0.0131, 0.7104], ["F", "4c", 0.2462, 0.7403, 0.9949]], "relaxed_in": "r²SCAN+U (U = 2.3 eV on Co)", "starting_structure": "a calculated one from the Alexandria database"}, "ground_state": {"method": "r²SCAN+U", "program": "dft", "energy_above_hull_meV_per_atom": 27}, "notes_on_the_results": {"notes": ["By their coarse meshes of k-points, the list's energies can be several meV off.", "The crystal's relaxation began in space group P-3m1 with 14 atoms in the primitive cell, and didn't keep that symmetry.", "Spins are opposed in all of the Co–Co pairs at 4.09 Å and in none at 5.85 Å. The spins form alternating (001) layers, 2.3 to 5.1 Å apart. The pairs that F bridges at over 140° are Co–F–Co at 4.09 Å (175 to 179°), all opposed.", "This is the lowest state found from ten collinear starts. The list's distances and energies, per Co, are from rougher runs with fewer k-points, on the structure relaxed from parallel spins. With the two compared states relaxed and with the full k-points, this state lies 49 meV per Co below parallel spins. The list leaves out further states, from −17.2 up.", "The electrons with a U may settle in several states, and this is the lowest that a search found in this cell. The orbitals with a U have less symmetry than the starting structure, and the atoms were free to follow."]}}